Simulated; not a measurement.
{"material": "amorphous SiO₂/largely crystalline HfO₂ with an oxide layer of Sc, at 10.9×10¹⁴ cations/cm²", "family": "thinner and thicker dipole layers between amorphous silica and largely crystalline hafnia", "design": {"dopant": "Sc", "codopant": null, "share": 50, "cations": 12}, "added_cations_1e14_per_cm2": {"Sc": 10.88}, "method": "Learned potentials made this structure. NEP89 quenched the two films, and PET-MAD relaxed them, and then, with every mass set to 25 u, melted the middle of the stack at 5000 K, held it at 3200 K for 4.5 ps, cooled it to 1400 K in 9 ps and then to 100 K, and relaxed it. r²SCAN at 500 eV (PAW, Γ point, dipole correction) then relaxed it for up to 12 steps, towards 0.12 eV/Å. Atoms tagged 0 stayed where the potentials put them, and those tagged 2 moved as one body. The undoped stacks' and crystalline oxides' values were calculated beforehand in the DFT code, with the same PAW files. A threshold shift is the vacuum step of a blank, which is the same stack with a layer of HfO₂, less this stack's. The blank's layer has as many cations as this one. What HSE06 adds to the blank is taken from a blank with eight. No cell was tested for whether bonds still join the silica to the hafnia.", "check_against_measurements": "At this dose the method failed its check. With La, Al and Y, mean shifts from the blank were 0.37 V off, where predicting no shift gives 0.29, though the three came out in the measured order. From the stack with no layer, which wasn't the check's zero, they were 0.20 V off. The measured values were interpolated or scaled from other doses, and the other elements and quantities are unchecked at this one. Measured with Sc alone, in other stacks: −0.05 V for a whole film of its oxide, with fixed charge taken out (Adachi et al., ECS Transactions 11(4), 157, 2007).", "limits": "There is no silicon channel, gate metal or fixed charge, and the layer was put at the interface by hand. The potentials have no explicit long-range electrostatics. PET-MAD's energies favour large dipoles more than r²SCAN's do, so it probably exaggerates differences between layers. The slab's free faces can set its gap. The melt's height is fixed by an assumed volume for each oxide, which the added thickness mostly repeats.", "note": "This is one small glass. Its step scatters from glass to glass by 0.6 to 1.2 V, depending on the layer, so only the mean of many is a prediction. A state's shares are as the DFT code divides it among the atoms, and another division would give other shares.", "zero_of_the_shifts": "The blank only adds HfO₂ to HfO₂, which should shift nothing, yet its vacuum step lies 0.41 ± 0.05 V from that of the stack with no layer, for an unknown cause. So the zero of these shifts is unsure by about that much, and those from the blank were mostly more negative than the measured ones. This layer's mean shift is negative from the blank and positive from the stack with no layer, so the calculation doesn't show which way it moves a threshold.", "threshold_shift_of_all_cells_V": {"mean": -0.152, "standard_error": 0.078, "cells": 127, "mean_from_the_stack_with_no_layer": 0.263}, "r2SCAN": {"vacuum_step_hafnia_less_silica_eV": -2.443, "slab_gap_eV": 3.627, "highest_filled_state_shares": {"O": 0.95, "Si": 0.01, "Hf": 0.01, "Sc": 0.03}, "lowest_empty_state_shares": {"O": 0.39, "Si": 0.0, "Hf": 0.61, "Sc": 0.0}, "threshold_shift_V": 1.005, "largest_force_left_eV_per_angstrom": 0.089, "dopants": {"Sc": {"effective_coordination_number": 4.83, "oxygen_bond_angstrom": 2.077, "share_of_its_oxygens_on_Si": 0.34, "share_of_its_oxygens_on_Hf": 0.61}}, "Si_O_Si_bridges": 41, "oxygens_on_one_Si": 14, "O_O_bonds": 0}, "structure_from_the_learned_potentials": {"cell_angstrom": [10.5, 10.5, 30.0], "elements": "O Si Si O O Si Si O O Si O O O O O O Si Si O O O O O Si O O O O O Si O O Si Si Si O O O O O Si O Si O O Si O Si O O O O O O Si Si Si O Si O Si O O O O O Si Si Si O O O O O Hf O O O O O Hf O Hf O Hf O O O O Hf O O O O O Hf O Hf Hf O Hf O O Hf Hf O O O O Hf O O Hf O O Hf Hf O Hf Hf O Hf Hf O O O Hf O O O O Hf O Hf O O Hf Hf O O O O O O O Sc O Sc Sc Sc O O Sc O Sc O O Sc Sc O O O O Sc Sc Sc Sc O O O O O O O", "tags": "100010010110110111110011000011111010011100101100100110011100101100100111222212212121221211222221122221211212112212211212111111212112211222111111111111111111111111111111111111", "positions_angstrom": [[1.554, 2.524, 10.995], [0.858, 0.258, 6.684], [0.683, 7.931, 6.337], [0.767, 7.976, 7.967], [6.656, 2.132, 13.67], [5.648, 7.048, 6.591], [1.409, 3.101, 6.75], [5.231, 5.541, 12.547], [6.904, 7.275, 5.539], [3.261, 3.415, 13.448], [10.403, 8.762, 12.843], [8.52, 2.298, 8.212], [4.393, 2.511, 12.684], [5.906, 0.663, 11.627], [2.857, 6.079, 8.056], [3.927, 6.292, 15.91], [4.676, 4.88, 15.944], [5.425, 1.238, 13.06], [0.89, 5.607, 9.704], [2.175, 9.062, 10.023], [10.346, 3.455, 6.491], [1.143, 9.414, 5.803], [3.591, 10.408, 19.596], [9.962, 9.875, 11.756], [4.306, 6.373, 5.935], [8.108, 4.556, 6.99], [7.948, 8.412, 7.623], [8.141, 2.042, 5.739], [8.434, 10.199, 12.174], [8.159, 2.979, 9.654], [9.592, 6.007, 11.582], [3.291, 6.359, 10.688], [3.714, 6.061, 12.239], [8.178, 8.204, 6.003], [5.98, 9.612, 11.143], [1.36, 10.481, 8.207], [1.685, 6.778, 5.809], [3.291, 1.153, 9.707], [6.654, 9.409, 9.672], [4.419, 9.346, 10.813], [8.206, 0.493, 6.292], [6.148, 6.028, 7.739], [9.249, 5.431, 13.065], [6.993, 0.261, 7.387], [8.575, 6.628, 13.996], [3.132, 10.241, 10.581], [1.627, 2.932, 8.337], [8.802, 3.104, 6.816], [10.205, 9.498, 10.169], [5.395, 8.51, 7.32], [6.852, 3.969, 9.242], [9.512, 3.841, 10.019], [2.791, 4.747, 12.7], [9.749, 0.4, 6.807], [2.838, 5.842, 6.462], [2.486, 2.595, 9.665], [9.804, 5.418, 10.071], [0.05, 0.89, 12.265], [6.639, 9.308, 8.056], [1.596, 1.596, 6.116], [1.544, 1.534, 12.26], [2.412, 4.269, 6.177], [3.378, 7.389, 13.08], [7.965, 2.08, 10.921], [9.667, 7.594, 5.813], [8.064, 9.692, 5.298], [2.537, 5.505, 9.551], [0.899, 9.18, 9.058], [7.376, 5.182, 8.308], [8.596, 6.014, 9.105], [1.963, 2.404, 13.602], [3.248, 4.024, 9.764], [4.577, 6.572, 22.891], [4.246, 8.322, 24.702], [3.098, 10.072, 24.276], [7.055, 4.822, 24.656], [0.851, 3.253, 18.943], [9.5, 8.325, 24.699], [7.098, 10.076, 22.696], [3.14, 8.128, 20.48], [0.434, 1.322, 23.169], [4.391, 4.136, 17.334], [5.691, 4.821, 23.177], [5.848, 8.439, 21.012], [3.101, 3.072, 24.273], [1.803, 4.828, 24.652], [4.972, 0.056, 14.019], [7.104, 6.566, 22.694], [6.206, 4.815, 20.957], [7.213, 10.123, 20.632], [4.574, 3.072, 22.883], [4.572, 10.075, 22.891], [9.825, 6.576, 22.886], [1.802, 1.322, 24.642], [9.499, 4.828, 24.702], [4.582, 8.616, 18.974], [2.99, 5.807, 18.771], [8.354, 6.572, 24.279], [5.689, 1.324, 23.181], [9.497, 1.318, 24.697], [8.352, 3.073, 24.284], [3.553, 1.336, 17.172], [1.849, 3.076, 22.69], [1.917, 3.24, 20.658], [7.259, 2.877, 20.539], [7.104, 3.073, 22.698], [6.251, 10.162, 18.888], [9.825, 3.076, 22.894], [5.941, 1.32, 21.056], [1.839, 9.874, 20.504], [9.818, 10.072, 22.881], [7.058, 8.322, 24.648], [10.448, 3.784, 15.556], [1.849, 10.069, 22.689], [1.853, 6.572, 22.689], [9.927, 4.827, 18.756], [7.036, 6.757, 20.538], [4.243, 1.327, 24.702], [4.627, 4.701, 19.381], [3.101, 6.571, 24.277], [3.409, 2.839, 19.379], [7.227, 9.498, 16.787], [2.001, 6.487, 20.472], [1.627, 4.548, 16.462], [0.614, 4.856, 20.964], [6.265, 5.059, 15.486], [0.44, 4.826, 23.175], [0.628, 6.6, 18.704], [1.805, 8.324, 24.646], [5.974, 3.044, 19.066], [0.625, 8.187, 20.973], [8.352, 10.072, 24.278], [7.055, 1.326, 24.657], [2.215, 6.605, 16.952], [9.256, 4.885, 16.783], [4.245, 4.818, 24.696], [0.438, 8.326, 23.171], [5.687, 8.324, 23.177], [5.155, 9.233, 17.027], [8.788, 3.278, 19.292], [8.64, 6.048, 19.618], [1.071, 1.335, 20.962], [8.521, 1.116, 20.452], [5.574, 6.652, 19.107], [8.255, 7.913, 17.389], [7.809, 6.474, 15.915], [6.357, 8.621, 12.39], [6.246, 4.197, 13.526], [2.378, 2.94, 17.481], [8.483, 1.866, 12.795], [3.239, 8.85, 15.04], [6.712, 8.036, 15.168], [1.469, 8.441, 14.26], [3.298, 4.84, 20.987], [4.881, 8.487, 14.102], [2.84, 8.386, 17.82], [0.47, 2.123, 16.795], [9.878, 1.389, 18.901], [9.93, 0.619, 15.787], [4.127, 3.82, 14.778], [0.403, 9.993, 19.072], [0.907, 7.24, 15.66], [0.007, 4.857, 13.879], [2.95, 9.991, 16.529], [8.082, 8.675, 13.581], [9.846, 8.174, 19.134], [4.768, 1.362, 18.828], [8.333, 8.478, 20.364], [1.087, 10.088, 15.488], [8.73, 0.382, 17.527], [8.302, 10.012, 15.079], [2.526, 0.262, 12.028], [9.532, 2.226, 14.573], [8.146, 4.22, 12.959]]}, "structure_after_r2SCAN": {"cell_angstrom": [10.5, 10.5, 30.0], "elements": "O Si Si O O Si Si O O Si O O O O O O Si Si O O O O O Si O O O O O Si O O Si Si Si O O O O O Si O Si O O Si O Si O O O O O O Si Si Si O Si O Si O O O O O Si Si Si O O O O O Hf O O O O O Hf O Hf O Hf O O O O Hf O O O O O Hf O Hf Hf O Hf O O Hf Hf O O O O Hf O O Hf O O Hf Hf O Hf Hf O Hf Hf O O O Hf O O O O Hf O Hf O O Hf Hf O O O O O O O Sc O Sc Sc Sc O O Sc O Sc O O Sc Sc O O O O Sc Sc Sc Sc O O O O O O O", "tags": "100010010110110111110011000011111010011100101100100110011100101100100111222212212121221211222221122221211212112212211212111111212112211222111111111111111111111111111111111111", "positions_angstrom": [[1.353, 2.472, 10.944], [0.858, 0.258, 6.684], [0.683, 7.931, 6.337], [0.767, 7.976, 7.967], [6.338, 2.193, 13.68], [5.648, 7.048, 6.591], [1.409, 3.101, 6.75], [5.032, 5.568, 12.505], [6.904, 7.275, 5.539], [3.039, 3.314, 13.281], [10.226, 8.622, 12.641], [8.52, 2.298, 8.212], [4.044, 2.246, 12.548], [6.025, 0.589, 11.848], [2.857, 6.079, 8.056], [3.758, 6.178, 15.653], [4.514, 4.763, 15.696], [5.188, 1.165, 13.139], [0.843, 5.574, 9.612], [2.156, 9.046, 10.033], [10.346, 3.455, 6.491], [1.143, 9.414, 5.803], [3.361, 10.128, 19.198], [9.799, 9.763, 11.605], [4.306, 6.373, 5.935], [8.108, 4.556, 6.99], [7.948, 8.412, 7.623], [8.141, 2.042, 5.739], [8.23, 9.948, 11.904], [8.135, 2.971, 9.635], [9.539, 6.073, 11.465], [3.154, 6.413, 10.681], [3.519, 6.057, 12.226], [8.178, 8.204, 6.003], [5.95, 9.568, 11.186], [1.36, 10.481, 8.207], [1.685, 6.778, 5.809], [3.221, 1.183, 9.78], [6.544, 9.41, 9.67], [4.354, 9.515, 10.947], [8.206, 0.493, 6.292], [6.148, 6.028, 7.739], [9.114, 5.33, 12.838], [6.993, 0.261, 7.387], [8.51, 6.476, 13.856], [3.021, 10.277, 10.63], [1.627, 2.932, 8.337], [8.802, 3.104, 6.816], [10.134, 9.48, 10.042], [5.395, 8.51, 7.32], [6.852, 3.969, 9.242], [9.452, 3.844, 10.048], [2.616, 4.688, 12.584], [9.749, 0.4, 6.807], [2.838, 5.842, 6.462], [2.399, 2.604, 9.702], [9.774, 5.417, 9.995], [-0.226, 0.787, 12.182], [6.639, 9.308, 8.056], [1.596, 1.596, 6.116], [1.247, 1.477, 12.199], [2.412, 4.269, 6.177], [3.12, 7.343, 13.122], [7.874, 1.967, 10.8], [9.667, 7.594, 5.813], [8.064, 9.692, 5.298], [2.482, 5.508, 9.532], [0.899, 9.18, 9.058], [7.376, 5.182, 8.308], [8.589, 6.031, 9.043], [1.659, 2.392, 13.534], [3.163, 4.028, 9.846], [4.295, 6.315, 22.458], [3.965, 8.064, 24.269], [2.816, 9.815, 23.843], [6.774, 4.565, 24.223], [0.62, 3.005, 18.52], [9.218, 8.068, 24.266], [6.816, 9.818, 22.263], [2.887, 7.864, 20.136], [0.152, 1.065, 22.737], [4.167, 3.946, 17.03], [5.409, 4.564, 22.744], [5.59, 8.197, 20.586], [2.819, 2.814, 23.841], [1.521, 4.57, 24.219], [4.835, -0.048, 14.085], [6.822, 6.309, 22.261], [5.947, 4.555, 20.56], [6.898, 9.863, 20.185], [4.292, 2.815, 22.45], [4.291, 9.818, 22.458], [9.543, 6.318, 22.453], [1.52, 1.065, 24.209], [9.217, 4.57, 24.27], [4.296, 8.309, 18.494], [2.772, 5.595, 18.434], [8.072, 6.315, 23.846], [5.407, 1.067, 22.748], [9.215, 1.061, 24.265], [8.07, 2.816, 23.851], [3.222, 1.035, 16.85], [1.567, 2.819, 22.257], [1.658, 2.994, 20.237], [6.998, 2.612, 20.128], [6.822, 2.816, 22.265], [5.962, 9.954, 18.401], [9.543, 2.819, 22.461], [5.651, 1.055, 20.627], [1.635, 9.591, 20.092], [9.537, 9.815, 22.448], [6.776, 8.065, 24.215], [10.292, 3.527, 15.161], [1.567, 9.812, 22.256], [1.571, 6.315, 22.256], [9.696, 4.575, 18.402], [6.792, 6.52, 20.115], [3.961, 1.07, 24.269], [4.382, 4.449, 19.042], [2.819, 6.314, 23.844], [3.177, 2.587, 19.013], [7.019, 9.261, 16.484], [1.739, 6.247, 20.078], [1.461, 4.341, 16.1], [0.331, 4.603, 20.539], [6.109, 4.942, 15.326], [0.158, 4.569, 22.742], [0.384, 6.349, 18.31], [1.524, 8.067, 24.213], [5.743, 2.78, 18.659], [0.348, 7.966, 20.54], [8.07, 9.814, 23.845], [6.773, 1.069, 24.224], [1.948, 6.346, 16.604], [9.108, 4.625, 16.438], [3.963, 4.561, 24.264], [0.156, 8.069, 22.738], [5.405, 8.066, 22.745], [5.024, 8.655, 16.615], [8.586, 3.006, 18.968], [8.359, 5.779, 19.188], [0.743, 1.077, 20.51], [8.248, 0.838, 20.118], [5.344, 6.38, 18.708], [8.203, 7.756, 17.087], [7.722, 6.254, 15.712], [6.19, 8.446, 12.334], [6.129, 4.204, 13.337], [2.177, 2.724, 17.087], [8.026, 1.478, 12.635], [2.831, 9.025, 14.988], [6.645, 7.798, 14.974], [1.284, 8.283, 13.966], [3.018, 4.583, 20.626], [4.573, 8.419, 14.387], [2.522, 8.153, 17.506], [0.398, 1.832, 16.346], [9.673, 1.149, 18.672], [9.507, 0.499, 15.515], [3.977, 3.699, 14.553], [0.338, 9.75, 18.529], [0.711, 7.002, 15.302], [-0.137, 4.63, 13.551], [2.004, 9.91, 16.472], [7.891, 8.446, 13.38], [9.619, 7.966, 18.67], [4.505, 1.105, 18.412], [8.064, 8.249, 19.9], [0.45, 9.755, 15.224], [8.502, 0.174, 17.304], [7.896, 9.983, 14.755], [2.236, 0.202, 12.019], [9.146, 2.105, 14.319], [7.933, 4.24, 12.646]]}, "run_times": ["melt and quench of 2 cells with the learned potential PET-MAD, 64 runs (174 atoms): 2,165 to 7,647 s each on 4 vCPUs (AMD EPYC, Intel Xeon).", "r²SCAN relaxation, 128 runs (174 atoms): 92 to 1,336 s each on 16 vCPUs (AMD EPYC, Intel Xeon).", "HSE06 single point, 4 runs (174 atoms): 486 to 856 s each on 16 vCPUs (AMD EPYC, Intel Xeon)."]}